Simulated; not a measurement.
{"formula": "Sr4GeSe5", "space_group": "I4", "property": "electronic permittivity and Born charges", "method": {"name": "HSE06 perturbation theory, with the ions held, on the structure from r²SCAN+rVV10", "program": "dft", "known_error": "In our tests of HSE06 on 19 crystals without moments, the electronic permittivity was typically 2% from the measured one, and at worst 35% too low."}, "notes": ["The indices and the reflectance, at normal incidence, hold well below the gap and above the vibrations, and the polarisability is by Clausius and Mossotti's relation. A single permittivity is a mean over directions, and the single index and the reflectance follow from the mean electronic permittivity. The principal indices are listed lowest first, and the birefringence is their spread.", "Tensors have x along a and y in the plane of a and b, and a Born tensor is that of the atom at its site's listed position, with a row for each direction of the field. An element's sites are numbered in the structure's order.", "The structure's stability wasn't tested in HSE06.", "The remaining notes are on the crystal's structure and ground state.", "The gap in r²SCAN+rVV10 is typically 20 to 30% too narrow, by our tests."], "structure": {"cell": {"a": 9.719, "c": 6.2}, "sites": [["Sr", "8c", 0.0997, 0.3, 0], ["Ge", "2a", 0, 0, 0.4629], ["Se", "2a", 0, 0, 0.056], ["Se", "8c", 0.0968, 0.2913, 0.4988]], "relaxed_in": "r²SCAN+rVV10", "starting_structure": "a calculated one from the Alexandria database"}, "values": {"electronic_permittivity": 5.63, "refractive_index": 2.37, "principal_refractive_indices": [2.288, 2.414, 2.414], "birefringence": 0.126, "reflectance_below_the_gap": 0.166, "electronic_polarisability_Å3_per_formula_unit": 42.4, "electronic_permittivity_tensor": [[5.83, 0, 0], [0, 5.83, 0], [0, 0, 5.23]], "born_charges_e": [{"site": "Sr", "mean": 2.35, "tensor": [[2.58, 0.08, -0.03], [0.06, 2.12, -0.05], [-0.09, -0.32, 2.35]]}, {"site": "Ge", "mean": 3.17, "tensor": [[3.62, -0.03, 0], [0.03, 3.62, 0], [0, 0, 2.28]]}, {"site": "Se1", "mean": -2.2, "tensor": [[-1.89, 0.07, 0], [-0.07, -1.89, 0], [0, 0, -2.82]]}, {"site": "Se2", "mean": -2.59, "tensor": [[-2.42, -0.3, -0.04], [-0.26, -3.14, -0.1], [-0.09, -0.24, -2.21]]}]}, "ground_state": {"method": "r²SCAN+rVV10", "program": "dft", "energy_above_hull_meV_per_atom": 57, "magnetic_order": "none"}, "notes_on_the_results": {"notes": ["The DFT code puts the error of ε∞ from its k-points at 0.27, or 4.8% of its mean, which is within the 5% that we allow."]}, "run_times": {"this_property": ["HSE06 single point (10 atoms, 3×3×3 k-mesh): 29 s on 16 vCPUs (Intel Xeon).", "HSE06 DFPT permittivity and Born charges with their ground state (10 atoms, 3×3×3 k-mesh, 4×4×4 k-mesh for the field's response in a reduced basis, 2×2×2 k-mesh for the exact exchange in that response): 19 min on 32 vCPUs (Intel Xeon).", "Together these used 10 vCPU-hours."]}}